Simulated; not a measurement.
{"formula": "Ag2FeNpO6", "space_group": "C2/m", "property": "effective masses", "method": {"name": "r²SCAN+U without spin–orbit coupling or phonons, as the bare bands' conductivity masses, averaged over each edge's carriers at 300 K", "program": "The DFT code and BoltzTraP2 26.3.1"}, "notes": ["A carrier's mass is the harmonic mean over directions.", "The distance to the next band is the least at one k-point, among the states within 0.1 eV of the edge.", "The masses are averaged over magnetic domains.", "The moments are held in their order, which a real crystal may have lost at 300 K. Another order, even of nearly the same energy, can halve or double a heavy mass.", "These masses can depend strongly on the U, and with the same U two codes differed by a quarter in one of our tests. Real carriers in such a crystal may hop as small polarons, which are left out.", "In reality an actinide's 5f bands are much changed by spin–orbit coupling and by correlation, which are left out, so the figures for any edge that is made of them are only a rough guide.", "The remaining notes are on the crystal's structure and ground state.", "In our tests on oxides, the gap in r²SCAN with a U missed measured ones by 0.5 eV on average, and was about as often too wide as too narrow.", "With spin–orbit coupling a gap in r²SCAN+U is usually too narrow, so it needn't be nearer the real one than the gap without.", "r²SCAN+U can choose the wrong magnetic order, or give one to a crystal that really has none."], "caution": "Some of these results are doubtful; see the notes after them.", "structure": {"cell": {"a": 9.58, "b": 5.682, "c": 5.531, "beta": 125.15}, "sites": [["Ag", "4i", 0.2485, 0, 0.7585], ["Fe", "2a", 0, 0, 0], ["Np", "2d", 0, 0.5, 0.5], ["O", "4i", 0.2496, 0, 0.3444], ["O", "8j", 0.049, 0.248, 0.8]], "relaxed_in": "r²SCAN+U (U = 2.5 eV on Fe)", "starting_structure": "a calculated one from the Alexandria database"}, "values": {"electron_mass_mₑ": 16, "electron_masses_by_direction_mₑ": {"normal to the bc plane": 13, "along b": 17, "along c": 19}, "electron_density_of_states_mass_mₑ": 8.7, "effective_density_of_conduction_states_at_300_K_per_cm3": 6.4e+20, "distance_to_the_next_conduction_band_of_its_spin_eV": 0.07, "hole_mass_mₑ": 3.2, "hole_masses_by_direction_mₑ": {"at 16° from the normal to the bc plane": 2.7, "at 16° from c": 3.4, "along b": 3.7}, "hole_density_of_states_mass_mₑ": 4.7, "effective_density_of_valence_states_at_300_K_per_cm3": 2.6e+20, "distance_to_the_next_valence_band_of_its_spin_eV": 0.09}, "ground_state": {"method": "r²SCAN+U", "program": "dft", "energy_above_hull_meV_per_atom": 52, "magnetic_order": "antiferromagnetic"}, "notes_on_the_results": {"notes": ["The gap of these bands, 0.56 eV, is well under HSE06's, 1.97, but HSE06 can overstate the gaps of such compounds, so either may be the nearer.", "The real crystal may be a metal, without these band edges.", "The magnetic cell is twice as large as the crystal's primitive cell. That folds the bands, so the next band can be the same one, brought from another wavevector."], "on_the_method": {"known_error": "We have no test on magnets or on bands as narrow as its electrons' and holes', whose masses depend strongly on the functional and the U, and whose real carriers often hop as small polarons."}}, "run_times": {"this_property": ["r²SCAN+U single point with band energies, 5 runs (20 atoms, 192 k-points, spin-polarised): from 78 s (bands at 320 k-points) to 4.9 min (bands at 303 k-points) on 16 vCPUs, summing to 12 min.", "BoltzTraP2, band interpolation and Boltzmann transport (20 atoms, 18 bands, 483 irreducible k-points): 10 s on 4 vCPUs (AMD EPYC).", "Together these used 3.1 vCPU-hours."]}}